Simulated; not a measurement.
{"formula": "C10H8Br2Fe", "space_group": "P2_1", "property": "relaxed structure and formation energy", "method": {"name": "r²SCAN+rVV10", "program": "dft", "known_error": "On molecular and organic crystals with hydrogen in our tests, none with a Hubbard U, it put 14 formation energies 0.1 eV per atom below their measured enthalpies, and made volumes 5% too small, on average. Its competing phases and elements may have used any of our builds. Put on one zero, their energies agreed within 0.13 meV per atom in nine of ten, but about one magnetic run in fifty ended in another state."}, "notes": ["The hull is built from a list of measured and predicted phases of these elements, in the same method. Most of those were relaxed by a learned potential and then loosely by DFT, which in a few left the potential's cell as it was.", "In our tests the cohesive energies of 22 transition metals missed by 0.4 eV per atom on average, and a compound carries its elements' errors in proportion.", "The formation energy leaves out zero-point energy, which matters with so much hydrogen.", "The cohesive energy is relative to free atoms, and not to free molecules.", "An organic compound can lie far above the hull and still keep, since its bonds change only over high barriers.", "The groups are judged by their atoms' distances, and leave out bonds to metals.", "A label such as C1 counts that element's sites, in the structure's order.", "Our list of phases has no other structure of this formula, so none was compared.", "In a crystal of molecules, the gap in r²SCAN+rVV10 was typically 35 to 45% narrower than by G₀W₀ in our tests."], "structure": {"cell": {"a": 6.171, "b": 9.968, "c": 7.752, "beta": 98.31}, "sites": [["Fe", "2a", 0.137, -0.0008, 0.2776], ["C", "2a", -0.0032, 0.1486, 0.1205], ["C", "2a", 0.0286, 0.3268, 0.6928], ["C", "2a", 0.0709, 0.9828, 0.5261], ["C", "2a", 0.0759, 0.0444, 0.0198], ["C", "2a", 0.1076, 0.433, 0.5952], ["C", "2a", 0.1765, 0.1992, 0.2396], ["C", "2a", 0.1985, 0.8115, 0.3713], ["C", "2a", 0.2618, 0.9074, 0.5052], ["C", "2a", 0.3052, 0.0325, 0.0774], ["C", "2a", 0.3692, 0.127, 0.2136], ["H", "2a", 0.0189, 0.484, 0.0793], ["H", "2a", 0.0641, 0.066, 0.6143], ["H", "2a", 0.1211, 0.27, 0.797], ["H", "2a", 0.1714, 0.6816, 0.8903], ["H", "2a", 0.1668, 0.2753, 0.3377], ["H", "2a", 0.2737, 0.4702, 0.613], ["H", "2a", 0.4245, 0.9199, 0.5758], ["H", "2a", 0.4683, 0.6411, 0.7161], ["Br", "2a", 0.3817, 0.6764, 0.3027], ["Br", "2a", 0.4932, 0.9154, 0.9783]], "relaxed_in": "r²SCAN+rVV10", "before_relaxation": {"source": "a measured one from the Crystallography Open Database", "space_group": "P2_1", "cell": {"a": 6.229, "b": 10.024, "c": 7.835, "beta": 97.99}, "sites": [["Fe", "2a", 0.1381, 0, 0.2772], ["C", "2a", 0.0021, 0.1505, 0.1215], ["C", "2a", 0.0271, 0.327, 0.6923], ["C", "2a", 0.071, 0.9814, 0.5245], ["C", "2a", 0.079, 0.0468, 0.0202], ["C", "2a", 0.1049, 0.4312, 0.5947], ["C", "2a", 0.1804, 0.2002, 0.2385], ["C", "2a", 0.1989, 0.8114, 0.3702], ["C", "2a", 0.26, 0.9064, 0.504], ["C", "2a", 0.3066, 0.0345, 0.077], ["C", "2a", 0.3708, 0.1279, 0.2112], ["H", "2a", 0.0046, 0.4962, 0.0676], ["H", "2a", 0.0632, 0.0525, 0.6036], ["H", "2a", 0.109, 0.2771, 0.7818], ["H", "2a", 0.1434, 0.6811, 0.8875], ["H", "2a", 0.1738, 0.2694, 0.3204], ["H", "2a", 0.2502, 0.4624, 0.6067], ["H", "2a", 0.4003, 0.9174, 0.5674], ["H", "2a", 0.4872, 0.6399, 0.7288], ["Br", "2a", 0.38, 0.6792, 0.302], ["Br", "2a", 0.4905, 0.9171, 0.9782]]}}, "values": {"formation_energy_eV_per_atom": 0.064, "energy_above_hull_meV_per_atom": 287, "cohesive_energy_eV_per_atom": 4.87, "band_gap_eV": 3.07, "gap_is_direct": false, "least_direct_gap_eV": 3.13, "density_g_per_cm3": 2.42, "volume_Å3_per_atom": 11.23, "magnetic_order": "none", "covalent_groups_of_non_metals_per_formula_unit": {"C5H4Br": 2}, "dimensions_of_bonding": 0, "is_polar": true, "nearest_neighbours_Å": {"C–H": 1.08, "C–C": 1.42, "C–Br": 1.88, "Fe–C": 2.02}, "neighbours": {"Fe": "10 C (2 at 2.02, 5 at 2.03 and 3 at 2.04 Å)", "C1, C2, C3, C4, C5, C6, C8 and C10": "1 H at 1.08 Å, 2 C at 1.42 to 1.43 Å (C–C–C 107 to 108°) and 1 Fe at 2.03 to 2.04 Å", "C7 and C9": "2 C at 1.42 to 1.43 Å (109 to 110° apart), 1 Br at 1.88 to 1.89 Å and 1 Fe at 2.02 Å", "H1, H2, H3, H4, H5, H6, H7 and H8": "1 C at 1.08 Å", "Br1 and Br2": "1 C at 1.88 to 1.89 Å"}, "lowest_mixture_of_other_formulas": [{"formula": "CH4", "space_group": "I-43m", "share_of_atoms": 0.476, "formation_energy_eV_per_atom": -0.258, "structure_is_from": "the Materials Project"}, {"formula": "C", "share_of_atoms": 0.381}, {"formula": "FeBr2", "space_group": "P-3m1", "share_of_atoms": 0.143, "formation_energy_eV_per_atom": -0.7, "structure_is_from": "the Materials Project"}], "energy_above_that_mixture_meV_per_atom": 287}, "measured": ["Measured at 100 K: a = 6.229 Å, b = 10.024 Å, c = 7.835 Å and β = 97.99° (Hnetinka et al., Acta Crystallographica E, 2004; COD 2204793). The relaxed volume is 2.6% smaller. In the measured cell, the relaxed fractional coordinates put every atom but H within 0.04 Å of its measured place, and every H within 0.18 Å. A measured place of H is often rough, above all where it was found with X-rays, which hardly see H and put it too near the atom that it is bonded to.", "Measured: volume 11.53 Å³/atom (100 K, diffraction)."], "notes_on_the_results": {"notes": ["DFT reaches this structure both by itself and after a learned potential has taken the relaxation's first steps. No distortion of lower symmetry was looked for, except any that an order of spins or orbitals brings, so the crystal may be unstable against one.", "The strongest bonds, judged by their lengths, form separate FeC₁₀H₈Br₂ groups, and the shortest contact between those is H–H at 2.17 Å. Between atoms other than H it is C–Br at 3.40 Å.", "The formation energy is relative to ferromagnetic bcc Fe, graphite, H₂ molecules and solid Br₂.", "No moments survive from a start with parallel spins.", "The band gap is indirect, from the zone-boundary point k = (0, 0, 0.5) to the zone-boundary point k = (0.5, 0, 0). The least direct gap lies at the zone-boundary point k = (0.5, 0, 0). Here k is in the reciprocal axes of the conventional cell."]}, "run_times": {"relaxation_and_ground_state": ["The learned potential PET-OMat, first guess at the structure, which DFT may not use (42 atoms): 51 s on 4 vCPUs (AMD EPYC).", "r²SCAN+rVV10 single point, 2 runs (42 atoms, spin-polarised): 29 s (16 k-points) and 30 s (24 k-points) on 16 vCPUs (Intel Xeon).", "r²SCAN+rVV10 relaxation, 5 runs (42 atoms): from 12 s (24 k-points, 2 steps) to 2.5 min (16 k-points, 17 steps) on 16 vCPUs (Intel Xeon), summing to 4.0 min.", "r²SCAN+rVV10 single point with band energies, 2 runs (42 atoms, 24 k-points): 20 s (bands at 21 k-points) and 30 s (bands at 75 k-points) on 16 vCPUs (Intel Xeon).", "Together these used 97 vCPU-minutes."]}}